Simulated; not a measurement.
{"material": "amorphous Y₂O₃", "defect": "O vacancy", "method": "These results are calculated by density functional theory, in the hybrid HSE06 unless a key names another functional. The film is modelled by 6 periodic cells, with no surface, which were chosen from 12 for a low energy and a wide gap. First the learned potential PET-MAD-S 1.6 quenched them from the melt at about 600 K/ps, with springs to keep hot anions from pairing. r²SCAN then aged each by keeping whichever of over 100 local disturbances lowered it, and r²SCAN+rVV10 relaxed it to zero stress. Plain r²SCAN then relaxed its atoms once more. Each site is a random O atom of a cell. The film only relaxes about the defect, and isn't melted or annealed with it. The search can move the defect by a bond or more, and to another place at each charge. Our plane-wave PAW DFT code relaxed each charge at fixed volume and spin, first in r²SCAN (500 eV) from distorted starts and from the neighbouring charges' structures, and then in HSE06 (450 eV) from the best of those, at the k-point (¼, ¼, ¼), with Γ too for the band edges. Spin–orbit coupling and zero-point motion are left out. Charged cells have Kumagai and Oba's correction, and vertical levels that of Gake et al., both in our own code, with the film's dielectric constants from perturbation theory in r²SCAN, at Γ in one to three of its cells.", "known_error": "In our tests, mostly on vacancies, H and main-group guests in oxides and nitrides, a site's thermodynamic level in HSE06 moved by 0.05 eV in VASP at the same structures (root mean square), by 0.2 in a cell four times as large, and by 0.2 with 60% more starts, which moved a mean of six sites by 0.1. Most hardly moved, and a few by 1 eV or more. Those starts moved HSE06's vertical levels by 0.4 eV, and formation energies in both HSE06 and r²SCAN by 0.2, apart from two sites in Si₃N₄. Where we compared them, HSE06's gaps of such cells lay from about 1.5 eV under measured ones (SiO₂ and AlN) to about 1 over (Nb₂O₅), so whether a level near an edge is in a real film's gap isn't settled.", "check_against_measurements": "In HSE06, eleven vertical levels in amorphous oxides were 0.9 eV from measured absorption, photoemission and detrapping energies (root mean square), which misses our bar of 0.6, though an absorption also has the attraction that these leave out. The error in a change was 1.2 eV, against 2.1 for predicting none. HSE06's thermodynamic levels in two silicate glasses failed against redox potentials in melts: under 80% of pairs were in order, and changes were worse than predicting none. A melt compensates each charge and these cells don't, and the errors follow the defect's charge, by about 1 eV for each unit.", "definitions": "A level is the Fermi level at which two relaxed charges are equal in energy, whatever barrier lies between them. A vertical level keeps the atoms of its first charge, and has no attraction between electron and hole. Each method's edges are its own highest filled and lowest empty levels of the same cell with nothing added. They can be tail states, and they and the film's own traps can lie on the miscoordinated atoms that a fast quench leaves. U is the level at which a charge gains an electron less that at which it loses one. It is given only at sites where every carrier is on or beside the defect, so its mean needn't be the difference of the mean levels. A carrier counts as spread if under about half of it lies in a sphere of 15 atoms' volume. So small a cell can't hold a shallow, hydrogen-like state. A state with no unpaired electron is spin-restricted. Each method has its own state of each charge, which is the lowest that it found, except that one with a spread carrier has to be 0.7 eV lower to count, and one with a carrier trapped elsewhere 0.5 eV. Charges that weren't tried can be lower, as the film itself can trap further carriers. A bond is any contact within 0.45 Å of the covalent radii's sum that no third atom bridges at over 80°. Formation energies have the Fermi level at the method's own valence edge, and exchange atoms with O₂ molecules. They leave out what the glass itself gained, where undoing the defect shows a gain. That as first relaxed is of the vacancy where it was made, with no search. An atom's spin or share is that in its Voronoi cell.", "charges_tried": ["+2", "+1", "0", "−1", "−2"], "site": "6 of 6", "place_angstrom": [8.04, 4.28, 8.83], "bonds_of_the_O_that_was_there_in_r2scan": "Y at 2.25, Y at 2.25, Y at 2.31, Y at 2.35 Å", "the_host_cells_atoms_by_number_of_bonds_in_r2scan": {"O": {"3": 6, "4": 49, "5": 8}, "Y": {"5": 8, "6": 24, "7": 10}}, "structure_before_relaxing_made_from_the_r2scan_host": {"lattice_angstrom": [[11.605, -0.215, 0.183], [-0.215, 11.305, 0.391], [0.176, 0.379, 11.772]], "positions_angstrom": {"O1": [-0.41, 0.93, 12.12], "O2": [6.47, 3.55, 2.12], "O3": [4.42, 1.13, 8.62], "O4": [11.68, 0.71, 3.46], "O5": [8.88, 2.9, -0.3], "O6": [1.23, 11.81, 10.19], "O7": [3.0, 3.74, 3.3], "O8": [2.15, 9.4, 5.01], "O9": [9.16, 2.16, 5.66], "O10": [8.47, 10.74, 4.76], "O11": [7.64, 7.24, 1.96], "O12": [4.98, 7.55, 0.39], "O13": [4.86, 3.92, 7.53], "O14": [8.66, 6.51, 5.47], "O15": [3.49, 5.86, 12.77], "O16": [0.85, 2.41, 6.83], "O17": [4.83, 4.09, 11.11], "O18": [11.3, 9.47, 8.98], "O19": [5.01, 6.1, 3.46], "O20": [5.11, 1.3, 1.24], "O21": [7.23, 9.46, 10.69], "O22": [4.6, -0.33, 10.94], "O23": [2.34, 4.78, 6.67], "O24": [6.36, 1.34, 4.34], "O25": [8.98, 1.95, 2.37], "O26": [11.36, -3.45, 5.2], "O27": [9.47, 0.13, 8.79], "O28": [1.27, 5.85, 9.19], "O29": [10.18, 9.02, 3.08], "O30": [7.47, 10.83, 1.96], "O31": [4.38, 6.94, 6.11], "O32": [2.37, 1.24, 0.44], "O33": [9.74, 6.92, 9.36], "O34": [5.02, 9.41, 8.68], "O35": [10.98, -0.19, 6.25], "O36": [11.0, 2.53, 9.35], "O37": [3.23, 0.76, 3.18], "O38": [2.44, 7.26, 3.02], "O39": [6.64, 6.77, 8.23], "O40": [6.85, 1.7, 10.5], "O41": [1.17, 6.44, 0.11], "O42": [11.4, 6.46, 3.01], "O43": [8.24, 9.14, 7.31], "O44": [4.02, 2.17, 5.59], "O45": [4.13, 6.34, 9.62], "O46": [10.5, 8.8, 11.59], "O47": [11.62, 3.65, 3.72], "O48": [10.12, 5.8, 12.34], "O49": [1.66, 9.56, 1.69], "O50": [8.98, 4.79, 3.36], "O51": [2.45, 3.23, 9.67], "O52": [2.2, -0.04, 7.03], "O53": [4.93, 9.97, 5.59], "O54": [4.92, 9.47, 2.63], "O55": [7.24, 1.13, 7.72], "O56": [1.97, 8.42, 8.15], "O57": [10.48, 4.89, 6.88], "O58": [6.31, 4.12, 5.04], "O59": [6.84, 8.33, 4.67], "O60": [0.95, 3.95, 12.55], "O61": [1.82, 8.77, -0.97], "O62": [6.85, 6.02, 11.0], "Y63": [6.01, 2.39, 6.48], "Y64": [12.11, 10.28, 11.99], "Y65": [0.63, 9.45, 6.77], "Y66": [9.24, 9.2, 9.6], "Y67": [9.89, -0.1, 2.38], "Y68": [11.25, 1.9, 5.21], "Y69": [2.97, 6.59, 7.81], "Y70": [7.95, 2.93, 3.99], "Y71": [4.27, 2.02, 10.8], "Y72": [4.12, 8.07, 4.18], "Y73": [10.21, 3.65, 1.7], "Y74": [6.04, 11.23, 9.72], "Y75": [6.54, 8.94, 1.12], "Y76": [1.57, 5.32, 2.31], "Y77": [12.02, 4.1, 8.07], "Y78": [7.13, 6.16, 3.88], "Y79": [2.92, 10.37, 9.27], "Y80": [4.12, 4.8, 5.22], "Y81": [8.73, 6.05, 7.61], "Y82": [3.48, 10.9, 1.71], "Y83": [4.79, 2.4, 3.14], "Y84": [0.05, 0.7, 8.11], "Y85": [0.46, 7.74, 9.99], "Y86": [3.21, 11.25, 5.59], "Y87": [0.73, 8.62, 3.51], "Y88": [3.0, 2.51, 7.56], "Y89": [2.8, 7.74, 0.74], "Y90": [7.24, 1.73, 0.84], "Y91": [6.44, 10.56, 4.01], "Y92": [8.85, 5.36, 10.76], "Y93": [1.61, 2.08, 2.36], "Y94": [0.57, 1.98, -0.86], "Y95": [9.12, 8.68, 5.16], "Y96": [5.59, 5.66, 12.82], "Y97": [9.82, 7.26, 1.63], "Y98": [5.84, 4.81, 9.26], "Y99": [2.65, 5.15, 10.88], "Y100": [10.55, 5.49, 4.78], "Y101": [6.04, 8.44, 6.84], "Y102": [8.75, 2.23, 9.43], "Y103": [8.59, 11.41, 6.92], "Y104": [5.78, 7.83, 10.08]}}, "gap_in_hse06_ev": 5.1, "gap_in_r2scan_ev": 4.08, "levels": [{"charges": "+2/+1", "above_valence_edge_in_hse06_ev": 3.56, "below_conduction_edge_in_hse06_ev": 1.55, "above_valence_edge_in_r2scan_ev": 2.76}, {"charges": "+1/0", "above_valence_edge_in_hse06_ev": 3.95, "below_conduction_edge_in_hse06_ev": 1.15, "above_valence_edge_in_r2scan_ev": 3.17}, {"charges": "0/−1", "above_valence_edge_in_hse06_ev": 4.91, "below_conduction_edge_in_hse06_ev": 0.19, "above_valence_edge_in_r2scan_ev": 4.03}, {"charges": "−1/−2", "above_valence_edge_in_hse06_ev": 5.03, "below_conduction_edge_in_hse06_ev": 0.07, "above_valence_edge_in_r2scan_ev": 4.24}], "vertical_levels": [{"from_charge": "+2", "to_charge": "+1", "above_valence_edge_in_hse06_ev": 4.95, "below_conduction_edge_in_hse06_ev": 0.16}, {"from_charge": "+1", "to_charge": "+2", "above_valence_edge_in_hse06_ev": 2.12, "below_conduction_edge_in_hse06_ev": 2.98}, {"from_charge": "+1", "to_charge": "0", "above_valence_edge_in_hse06_ev": 4.75, "below_conduction_edge_in_hse06_ev": 0.35}, {"from_charge": "0", "to_charge": "+1", "above_valence_edge_in_hse06_ev": 3.09, "below_conduction_edge_in_hse06_ev": 2.02}, {"from_charge": "−1", "to_charge": "0", "above_valence_edge_in_hse06_ev": 3.67, "below_conduction_edge_in_hse06_ev": 1.43}, {"from_charge": "−1", "to_charge": "−2", "above_valence_edge_in_hse06_ev": 5.67, "below_conduction_edge_in_hse06_ev": -0.56, "notes_on_hse06": ["Here it lies within the conduction band."]}, {"from_charge": "−2", "to_charge": "−1", "above_valence_edge_in_hse06_ev": 4.33, "below_conduction_edge_in_hse06_ev": 0.77}], "u_by_charge_in_hse06_ev": {"+1": 0.39, "0": 0.96, "−1": 0.12}, "neutral_formation_energy_as_first_relaxed_in_hse06_ev": 6.68, "neutral_formation_energy_as_first_relaxed_in_r2scan_ev": 6.98, "states_in_hse06": [{"charge": "+2", "unpaired_electrons": 0, "lowest_of_the_charges_tried_at_fermi_levels": "below 3.56 eV", "formation_energy_in_hse06_ev": -1.17, "formation_energy_in_r2scan_ev": 0.73, "correction_included_in_hse06_ev": 0.18, "O_atoms_that_moved_over_1.2_angstrom_and_may_have_moved_the_defect": 1, "unpaired_electrons_tried_in_either_method": [0], "starts": {"HSE06": 2, "r²SCAN": 9}, "largest_force_ev_per_angstrom": 0.013, "relaxed_positions_of_atoms_that_moved_over_0.15_angstrom": {"O1": [-0.54, 0.92, 12.03], "O4": [11.54, 0.91, 3.4], "O5": [7.79, 3.93, -3.04], "O11": [7.77, 7.29, 2.04], "O16": [0.63, 2.46, 7.12], "O18": [11.29, 9.36, 8.86], "O22": [4.65, -0.18, 10.94], "O25": [8.95, 2.1, 2.14], "O27": [9.63, 0.19, 8.68], "O32": [2.19, 1.12, 0.46], "O36": [10.53, 3.33, 9.92], "O40": [7.31, 1.77, 10.5], "O47": [11.69, 3.74, 3.93], "O48": [9.89, 5.61, 12.43], "O50": [8.97, 4.71, 3.58], "O51": [2.26, 3.29, 9.72], "O57": [10.44, 5.0, 6.99], "O58": [6.23, 3.97, 5.0], "O62": [6.95, 5.9, 10.95], "Y63": [5.89, 2.3, 6.49], "Y64": [12.21, 10.4, 12.05], "Y71": [3.97, 2.03, 10.78], "Y73": [10.34, 3.8, 2.07], "Y77": [11.93, 4.23, 8.23], "Y84": [0.17, 0.48, 8.03], "Y85": [0.58, 7.88, 9.97], "Y90": [7.09, 1.61, 0.87], "Y92": [9.02, 5.27, 10.59], "Y94": [0.39, 2.07, -0.79], "Y96": [5.61, 5.55, 12.71], "Y102": [8.74, 2.24, 9.0]}}, {"charge": "+1", "unpaired_electrons": 1, "carriers": "on or beside the defect", "lowest_of_the_charges_tried_at_fermi_levels": "above 3.56 eV and below 3.95 eV", "formation_energy_in_hse06_ev": 2.38, "formation_energy_in_r2scan_ev": 3.49, "correction_included_in_hse06_ev": 0.03, "O_atoms_that_moved_over_1.2_angstrom_and_may_have_moved_the_defect": 1, "atoms_with_most_spin": [{"atom": "Y92", "spin": 0.26, "from_where_the_vacancy_was_made_angstrom": 2.4, "bonds": "O at 2.06, O at 2.09, O at 2.19, O at 2.32, Y at 4.17 Å"}, {"atom": "Y90", "spin": 0.15, "from_where_the_vacancy_was_made_angstrom": 4.5, "bonds": "O at 2.16, O at 2.16, O at 2.30, O at 2.32, O at 2.36, Y at 4.17 Å"}, {"atom": "Y102", "spin": 0.14, "from_where_the_vacancy_was_made_angstrom": 2.3, "bonds": "O at 2.18, O at 2.25, O at 2.25, O at 2.27, O at 2.35 Å"}], "other_minima": [{"uncorrected_energy_over_this_in_hse06_ev": 0.97, "unpaired_electrons": 1}], "unpaired_electrons_tried_in_either_method": [1], "starts": {"HSE06": 2, "r²SCAN": 19}, "largest_force_ev_per_angstrom": 0.014, "relaxed_positions_of_atoms_that_moved_over_0.15_angstrom": {"O5": [7.87, 3.93, -2.9], "O25": [8.99, 2.04, 2.23], "O40": [7.06, 1.65, 10.51], "O48": [9.99, 5.7, 12.41], "Y73": [10.33, 3.75, 1.95], "Y102": [8.72, 2.2, 9.21]}}, {"charge": "0", "unpaired_electrons": 0, "carriers": "on or beside the defect", "lowest_of_the_charges_tried_at_fermi_levels": "above 3.95 eV and below 4.91 eV", "formation_energy_in_hse06_ev": 6.33, "formation_energy_in_r2scan_ev": 6.66, "O_atoms_that_moved_over_1.2_angstrom_and_may_have_moved_the_defect": 1, "other_minima": [{"uncorrected_energy_over_this_in_hse06_ev": 0.34, "unpaired_electrons": 0}, {"uncorrected_energy_over_this_in_hse06_ev": 1.3, "unpaired_electrons": 2, "carriers": "some trapped elsewhere in the film"}], "unpaired_electrons_tried_in_either_method": [0, 2], "starts": {"HSE06": 3, "r²SCAN": 19}, "largest_force_ev_per_angstrom": 0.026, "relaxed_positions_of_atoms_that_moved_over_0.15_angstrom": {"O5": [7.87, 3.92, -2.93], "Y73": [10.28, 3.73, 1.85]}}, {"charge": "−1", "unpaired_electrons": 1, "carriers": "on or beside the defect", "lowest_of_the_charges_tried_at_fermi_levels": "above 4.91 eV and below 5.03 eV", "formation_energy_in_hse06_ev": 11.24, "formation_energy_in_r2scan_ev": 10.69, "correction_included_in_hse06_ev": 0.15, "shortest_new_or_shortened_unbridged_contacts_between_the_films_cations": ["Y81–Y102 at 4.11 Å"], "atoms_with_most_spin": [{"atom": "Y92", "spin": 0.19, "from_where_the_vacancy_was_made_angstrom": 2.5, "bonds": "O at 2.06, O at 2.13, O at 2.24, O at 2.26 Å"}, {"atom": "Y102", "spin": 0.17, "from_where_the_vacancy_was_made_angstrom": 2.2, "bonds": "O at 2.22, O at 2.23, O at 2.23, O at 2.34, Y at 4.11 Å"}, {"atom": "Y63", "spin": 0.14, "from_where_the_vacancy_was_made_angstrom": 3.6, "bonds": "O at 2.13, O at 2.22, O at 2.22, O at 2.29, O at 2.54, O at 2.98 Å"}], "other_minima": [{"uncorrected_energy_over_this_in_hse06_ev": -0.26, "unpaired_electrons": 1, "carriers": "some trapped elsewhere in the film"}], "unpaired_electrons_tried_in_either_method": [1], "starts": {"HSE06": 2, "r²SCAN": 16}, "largest_force_ev_per_angstrom": 0.024, "relaxed_positions_of_atoms_that_moved_over_0.15_angstrom": {"O27": [9.38, 0.23, 8.71], "O55": [6.87, 0.59, 7.31], "Y102": [8.86, 2.36, 9.54]}}, {"charge": "−2", "unpaired_electrons": 0, "carriers": "on or beside the defect", "lowest_of_the_charges_tried_at_fermi_levels": "above 5.03 eV", "formation_energy_in_hse06_ev": 16.28, "formation_energy_in_r2scan_ev": 14.93, "correction_included_in_hse06_ev": 0.5, "shortest_new_or_shortened_unbridged_contacts_between_the_films_cations": ["Y98–Y102 at 3.91 Å", "Y81–Y102 at 3.91 Å"], "unpaired_electrons_tried_in_either_method": [0], "starts": {"HSE06": 1, "r²SCAN": 24}, "largest_force_ev_per_angstrom": 0.023, "relaxed_positions_of_atoms_that_moved_over_0.15_angstrom": {"O5": [8.81, 3.01, -0.2], "O13": [4.73, 3.99, 7.46], "O27": [9.33, 0.23, 8.7], "O33": [9.68, 7.06, 9.34], "O36": [11.06, 2.37, 9.47], "O55": [6.8, 0.52, 7.22], "O57": [10.54, 4.79, 6.74], "O58": [6.21, 4.02, 4.93], "Y77": [11.84, 4.09, 8.23], "Y81": [8.79, 5.85, 7.63], "Y92": [8.92, 5.52, 10.79], "Y102": [8.85, 2.44, 9.55]}}]}